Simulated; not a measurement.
{"formula": "Ba3Pd2Au4", "space_group": "C2/m", "property": "Mössbauer parameters", "of": {"nucleus": "197Au"}, "method": {"name": "r²SCAN", "program": "dft", "known_error": "Those of linear gold(I) were 11 to 38% too small, and those of square-planar gold(III) up to 1.9 mm/s off, most of all where the measured one is near zero."}, "notes": ["Spin–orbit coupling is left out, which can move the gradients at and beside Au. In our tests it moved some heavy elements' by next to nothing, and Bi's in Bi₂Se₃ by over half.", "The line was fitted to shifts from −1.47 to +2.45 mm/s, so one outside that range may be further off."], "values": {"sites": {"Au1": {"isomer_shift_mm_per_s": null, "quadrupole_splitting_mm_per_s": 3.01, "Vzz_1e21_V_per_m2": 27.9, "asymmetry": 0.32, "Vzz_axis": "at 90° to its shortest bond (to Pd)"}, "Au2": {"isomer_shift_mm_per_s": null, "quadrupole_splitting_mm_per_s": 2.85, "Vzz_1e21_V_per_m2": 26.8, "asymmetry": 0.16, "Vzz_axis": "at 89° to its shortest bond (to Pd)"}}}, "structure": {"cell": {"a": 11.849, "b": 4.737, "c": 9.228, "beta": 106.08}, "sites": [["Ba", "2a", 0, 0, 0], ["Ba", "4i", 0.3311, 0, 0.3373], ["Pd", "4i", 0.3923, 0, 0.7222], ["Au", "4i", 0.055, 0, 0.3837], ["Au", "4i", 0.28, 0, 0.94]], "relaxed_in": "r²SCAN", "starting_structure": "a calculated one from the Alexandria database"}, "ground_state": {"method": "r²SCAN", "program": "dft", "energy_above_hull_meV_per_atom": 24, "magnetic_order": "none"}, "notes_on_the_results": {"notes": ["The parameters are for atoms at rest. Velocities are for the γ ray of 77.3 keV. The splitting has the sign of eQVzz, for the ground level's tabulated quadrupole moment Q of +547 mb (Stone, IAEA, INDC(NDS)-0833, 2021). A site's number counts its element's sites in the structure's order.", "At Au1 the isomer shift comes out as +5.81 mm/s.", "At Au2 the isomer shift comes out as +5.69 mm/s.", "By Löwdin's projections in the DFT code, Au1's d orbitals hold 9.73 electrons, and dxy + dx²−y² − (dxz + dyz)/2 − dz² is −0.01, with z along the axis of Vzz; Au2's d orbitals hold 9.74 electrons, and dxy + dx²−y² − (dxz + dyz)/2 − dz² is −0.02, with z along the axis of Vzz. These counts move charge from anions to cations, so they compare only between sites with like neighbours, and to about 0.03 electron. A positive imbalance makes Vzz more positive, but uneven p orbitals, which aren't counted, often outweigh it.", "The isomer shift is against a source in Pt, from the density at the nucleus by a straight line that is fitted to the measured shifts of 12 sites. It misses those by nearly a fifth of their range, so the shift isn't given as a value."]}, "run_times": {"this_property": ["r²SCAN single point with electric field gradients (9 atoms, 1,680 k-points): 66 s on 16 vCPUs (Intel Xeon).", "r²SCAN single point with electric field gradients on a coarser k-mesh as a check (9 atoms, 768 k-points): 73 s on 4 vCPUs (Intel Xeon).", "r²SCAN single point (9 atoms, 450 k-points): 22 s on 16 vCPUs (AMD EPYC).", "Together these used 28 vCPU-minutes."]}}